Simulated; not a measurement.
{"material": "amorphous Si₀.₇Sc₀.₃O₁.₈₅ on 4H-SiC", "family": "amorphous insulators on GaN and silicon carbide", "design": {"channel": "4H-SiC", "host": "Si", "guest": "Sc", "share": 0.3, "nitrogen": 0}, "what": "one cell of amorphous Si₀.₇Sc₀.₃O₁.₈₅", "formula": "Sc12O74Si28", "method": "Quenched from the melt with the learned potential PET-MAD, which also gave the vibrations, and relaxed with its cell in r²SCAN (our DFT code). The gap with vibrations is from one snapshot, so its difference from the gap at rest is noisy. A gap is at Γ. It passes over one filled level for every 20 anions, and up to as many empty ones that are spread over fewer than ten atoms. The optical permittivity is from r²SCAN in VASP.", "check_against_measurements": {"summary": "Barriers for holes were compared with 18 photoemission values from three groups, mostly of simple oxides on GaN. A change of insulator within one group's values was 0.63 eV off, against 1.03 eV for predicting no change, but among the metal oxides alone it was hardly better than predicting no change. Barriers for electrons failed the same check (1.6 eV off, no better than no change), and oxynitrides, the interface's own dipole and the other properties are unchecked.", "properties": {"barrier for holes": {"bar": "missed, with an error in a change of 0.63 eV, where 0.5 was allowed and predicting no change gives 1.03", "least_change_taken_as_resolved": "0.65 eV"}}, "failed": {"barrier for electrons": "an error in a change of 1.63 eV, against a bar of 0.50 and 1.60 for predicting no change"}}, "known_limit": "Against 12 measured cases on GaN and SiC, ten of this method's conduction edges were within about 0.8 eV, as often high as low. MgO's was about 3 eV too low, and that of an oxide of Al and Ti 1.5 eV too high. So a change in the barrier for electrons between insulators was no better than predicting none.", "caveats": ["By our own rule, a cell is partly crystallised if its cations' strongest Bragg peak is over half a perfect crystal's. Glassy ones have 0.15 to 0.4 of it, and some lie between.", "The hybrid's gaps of these glasses can miss those of real films by about 2 eV either way. Silica's is 9.9 eV against a measured 8.9 (Afanas'ev and Stesmans, 2000), and MgO's barriers on GaN are 2.3 eV for holes and 0.1 for electrons, against a measured 1.2 and 2.8 (Supardan and colleagues, 2019)."], "quench_ps": 13.8, "partly_crystallised": false, "density_g_cm3": 2.483, "optical_permittivity_zz": 2.463, "gap_ev": {"r2scan": 5.179, "hse06": 6.279, "dielectric_dependent_pbe0": 8.422, "dielectric_dependent_pbe0_with_vibrations": 8.256}, "cations": {"Sc": {"anions_around": 5.083, "median_bond_angstrom": 2.078}, "Si": {"anions_around": 4.0, "median_bond_angstrom": 1.626}}, "largest_force_left_ev_angstrom": 0.039, "structure_from_learned_potential": {"lattice_angstrom": [[11.835, 0.0, 0.0], [0.0, 11.835, 0.0], [0.0, 0.0, 11.835]], "sites_fractional": [["O", 0.5849, 0.1641, 0.6574], ["Sc", 0.8565, 0.7753, 0.0147], ["O", 0.4014, 0.9217, 0.5128], ["O", 0.4995, 0.0855, 0.4216], ["Si", 0.8686, 0.2299, 0.8526], ["O", 0.9098, 0.1737, 0.4603], ["Si", 0.5556, 0.7685, 0.3447], ["O", 0.3928, 0.372, 0.8377], ["Si", 0.3235, 0.3208, 0.9456], ["O", 0.0334, 0.2833, 0.1327], ["O", 0.2534, 0.4262, 0.9967], ["Si", 0.4422, 0.7501, 0.8136], ["O", 0.8786, 0.1087, 0.9137], ["Si", 0.4037, 0.7846, 0.5381], ["O", 0.0984, 0.9037, 0.2266], ["O", 0.1026, 0.6569, 0.6421], ["Si", 0.7631, 0.649, 0.7823], ["Si", 0.1234, 0.1979, 0.1934], ["O", 0.2161, 0.2826, 0.2549], ["Si", 0.9844, 0.5864, 0.6414], ["O", 0.3499, 0.041, 0.7834], ["O", 0.7961, 0.3072, 0.9404], ["O", 0.0973, 0.0804, 0.5303], ["O", 0.6045, 0.2081, 0.0125], ["O", 0.4719, 0.4621, 0.6547], ["Si", 0.2041, 0.7782, 0.9398], ["O", 0.3109, 0.0057, 0.3208], ["O", 0.9885, 0.2884, 0.8242], ["Si", 0.8159, 0.9872, 0.9171], ["O", 0.7976, 0.215, 0.7358], ["O", 0.3437, 0.1948, 0.6277], ["Si", 0.6718, 0.2558, 0.6969], ["O", 0.959, 0.5997, 0.5044], ["O", 0.6533, 0.2399, 0.3671], ["O", 0.2786, 0.7334, 0.5134], ["O", 0.9991, 0.4528, 0.6674], ["O", 0.6442, 0.4996, 0.2148], ["Sc", 0.6149, 0.5, 0.5705], ["Si", 0.025, 0.7922, 0.2103], ["O", 0.7606, 0.6934, 0.1343], ["O", 0.2687, 0.4362, 0.4064], ["Si", 0.1542, 0.5165, 0.977], ["Si", 0.8434, 0.5528, 0.4346], ["O", 0.6188, 0.3164, 0.8111], ["Sc", 0.219, 0.1372, 0.727], ["Sc", 0.3455, 0.3519, 0.6734], ["Si", 0.5298, 0.5362, 0.2694], ["O", 0.5116, 0.7332, 0.4724], ["O", 0.6897, 0.7804, 0.3344], ["O", 0.9224, 0.9008, 0.8807], ["O", 0.4664, 0.6279, 0.8591], ["Sc", 0.2849, 0.0468, 0.9409], ["O", 0.508, 0.6708, 0.2621], ["O", 0.6928, 0.3469, 0.595], ["Si", 0.4847, 0.1761, 0.0782], ["Sc", 0.7848, 0.2798, 0.4558], ["O", 0.509, 0.1686, 0.2122], ["O", 0.8483, 0.6207, 0.3181], ["O", 0.9937, 0.9419, 0.6814], ["Sc", 0.2343, 0.9647, 0.1807], ["Sc", 0.4616, 0.0574, 0.6461], ["O", 0.0648, 0.1332, 0.302], ["Si", 0.0669, 0.3856, 0.766], ["Si", 0.1611, 0.3637, 0.3518], ["O", 0.198, 0.6475, 0.9755], ["O", 0.4164, 0.464, 0.2326], ["O", 0.7145, 0.9835, 0.8252], ["O", 0.3106, 0.781, 0.8466], ["O", 0.0097, 0.7586, 0.0775], ["O", 0.1094, 0.8085, 0.8389], ["O", 0.2364, 0.8813, 0.0216], ["O", 0.0821, 0.6967, 0.2914], ["Si", 0.0408, 0.1667, 0.4342], ["Sc", 0.2215, 0.7674, 0.6875], ["O", 0.5342, 0.8416, 0.8503], ["O", 0.0993, 0.4861, 0.8544], ["O", 0.1086, 0.2876, 0.453], ["O", 0.6706, 0.5556, 0.737], ["O", 0.1837, 0.1094, 0.1096], ["Si", 0.5295, 0.1974, 0.3439], ["O", 0.4109, 0.7557, 0.6741], ["Sc", 0.5315, 0.4835, 0.8218], ["Sc", 0.745, 0.5258, 0.0851], ["O", 0.0636, 0.4373, 0.2892], ["Si", 0.4231, 0.9778, 0.3853], ["O", 0.1769, 0.3239, 0.7126], ["Si", 0.6593, 0.3137, 0.9457], ["O", 0.066, 0.5027, 0.077], ["O", 0.6247, 0.4411, 0.9801], ["O", 0.2544, 0.2125, 0.8963], ["O", 0.5063, 0.4942, 0.4086], ["Si", 0.7951, 0.7318, 0.2621], ["O", 0.7804, 0.925, 0.0303], ["O", 0.4055, 0.2841, 0.0477], ["Si", 0.0033, 0.4163, 0.1632], ["O", 0.8522, 0.4204, 0.4171], ["O", 0.885, 0.6364, 0.7178], ["O", 0.5754, 0.9326, 0.658], ["O", 0.8945, 0.8235, 0.2519], ["Si", 0.0825, 0.9498, 0.5743], ["O", 0.0544, 0.8569, 0.4819], ["O", 0.7333, 0.5897, 0.5039], ["Sc", 0.1077, 0.7069, 0.4497], ["O", 0.4314, 0.2864, 0.3852], ["O", 0.718, 0.7746, 0.7487], ["Si", 0.3972, 0.414, 0.3597], ["O", 0.4197, 0.0635, 0.0385], ["O", 0.121, 0.032, 0.8434], ["O", 0.4955, 0.8861, 0.3133], ["Si", 0.0382, 0.9292, 0.8113], ["O", 0.2008, 0.9236, 0.6407], ["O", 0.7879, 0.6415, 0.918], ["Si", 0.6383, 0.8853, 0.7659], ["O", 0.8723, 0.4425, 0.1466]]}, "structure_after_r2scan": {"lattice_angstrom": [[11.801, -0.205, -0.322], [-0.205, 11.989, -0.062], [-0.322, -0.062, 11.875]], "sites_fractional": [["O", 0.5612, 0.1798, 0.6635], ["Sc", 0.8377, 0.7774, 0.0169], ["O", 0.4027, 0.9135, 0.5042], ["O", 0.5114, 0.0706, 0.4008], ["Si", 0.8721, 0.2296, 0.8472], ["O", 0.9057, 0.1628, 0.4555], ["Si", 0.548, 0.7532, 0.3487], ["O", 0.3949, 0.3799, 0.8311], ["Si", 0.3307, 0.3394, 0.9425], ["O", 0.0468, 0.2855, 0.1338], ["O", 0.2678, 0.4473, 0.9888], ["Si", 0.4497, 0.7484, 0.8146], ["O", 0.8908, 0.1121, 0.9074], ["Si", 0.4037, 0.7811, 0.5383], ["O", 0.083, 0.896, 0.2226], ["O", 0.1016, 0.6562, 0.6418], ["Si", 0.7593, 0.6728, 0.7564], ["Si", 0.1261, 0.1945, 0.1975], ["O", 0.2214, 0.2718, 0.2736], ["Si", 0.9773, 0.5935, 0.635], ["O", 0.3385, 0.0604, 0.7942], ["O", 0.8125, 0.3083, 0.9365], ["O", 0.0946, 0.0672, 0.5187], ["O", 0.6187, 0.2269, 0.0151], ["O", 0.4748, 0.4612, 0.6526], ["Si", 0.2147, 0.7843, 0.9357], ["O", 0.3124, 0.9925, 0.3126], ["O", 0.9903, 0.2875, 0.8097], ["Si", 0.8302, 0.9892, 0.9128], ["O", 0.7868, 0.2107, 0.7354], ["O", 0.3227, 0.2033, 0.6342], ["Si", 0.6634, 0.2616, 0.6991], ["O", 0.955, 0.5972, 0.4953], ["O", 0.6602, 0.2354, 0.3765], ["O", 0.2769, 0.7259, 0.5144], ["O", 0.9847, 0.4632, 0.6713], ["O", 0.6271, 0.4775, 0.2277], ["Sc", 0.6162, 0.4959, 0.5702], ["Si", 0.0122, 0.7802, 0.2139], ["O", 0.7406, 0.6889, 0.1323], ["O", 0.2791, 0.4113, 0.4362], ["Si", 0.1593, 0.5251, 0.9824], ["Si", 0.8385, 0.541, 0.4251], ["O", 0.6279, 0.3305, 0.8131], ["Sc", 0.2074, 0.162, 0.7443], ["Sc", 0.3379, 0.3626, 0.6638], ["Si", 0.5161, 0.5193, 0.2781], ["O", 0.5081, 0.7259, 0.477], ["O", 0.6828, 0.7658, 0.3389], ["O", 0.9319, 0.9049, 0.8771], ["O", 0.4667, 0.6257, 0.8551], ["Sc", 0.2823, 0.0632, 0.9504], ["O", 0.4977, 0.6513, 0.2683], ["O", 0.693, 0.3473, 0.5979], ["Si", 0.4969, 0.1984, 0.0731], ["Sc", 0.7918, 0.275, 0.4691], ["O", 0.516, 0.1874, 0.2075], ["O", 0.8278, 0.6014, 0.3026], ["O", 0.0017, 0.9345, 0.674], ["Sc", 0.2177, 0.9585, 0.1789], ["Sc", 0.4371, 0.0678, 0.6611], ["O", 0.0584, 0.1289, 0.2964], ["Si", 0.0606, 0.3977, 0.7666], ["Si", 0.1657, 0.3501, 0.3677], ["O", 0.1965, 0.6585, 0.9781], ["O", 0.3989, 0.444, 0.2468], ["O", 0.7261, 0.9805, 0.8186], ["O", 0.3215, 0.7828, 0.8502], ["O", 0.9857, 0.7411, 0.0845], ["O", 0.1194, 0.8155, 0.8333], ["O", 0.2405, 0.8885, 0.02], ["O", 0.0761, 0.6887, 0.291], ["Si", 0.035, 0.1544, 0.4293], ["Sc", 0.2254, 0.7689, 0.6869], ["O", 0.5512, 0.8346, 0.8513], ["O", 0.087, 0.4907, 0.8657], ["O", 0.1032, 0.2752, 0.4589], ["O", 0.6688, 0.5682, 0.7254], ["O", 0.1838, 0.1091, 0.1137], ["Si", 0.5362, 0.1907, 0.3422], ["O", 0.4126, 0.7575, 0.6757], ["Sc", 0.5397, 0.4895, 0.8169], ["Sc", 0.7486, 0.5149, 0.1287], ["O", 0.0811, 0.4326, 0.2998], ["Si", 0.4269, 0.964, 0.378], ["O", 0.1731, 0.3477, 0.7156], ["Si", 0.6783, 0.3265, 0.9465], ["O", 0.0878, 0.5019, 0.0902], ["O", 0.6546, 0.4519, 0.9857], ["O", 0.2498, 0.2302, 0.9054], ["O", 0.5053, 0.4812, 0.4168], ["Si", 0.7816, 0.7227, 0.2623], ["O", 0.7953, 0.9359, 0.0277], ["O", 0.4215, 0.3066, 0.042], ["Si", 0.021, 0.4153, 0.1695], ["O", 0.8558, 0.4114, 0.4132], ["O", 0.8792, 0.6542, 0.6959], ["O", 0.5528, 0.9509, 0.6709], ["O", 0.887, 0.8094, 0.2638], ["Si", 0.0873, 0.9415, 0.5687], ["O", 0.0556, 0.8446, 0.4791], ["O", 0.7317, 0.5764, 0.4914], ["Sc", 0.107, 0.6981, 0.4495], ["O", 0.4396, 0.2694, 0.3949], ["O", 0.7038, 0.787, 0.7071], ["Si", 0.3978, 0.3921, 0.3735], ["O", 0.4302, 0.0875, 0.0268], ["O", 0.1206, 0.0393, 0.8409], ["O", 0.489, 0.8663, 0.3104], ["Si", 0.0433, 0.93, 0.8064], ["O", 0.2094, 0.9192, 0.6354], ["O", 0.785, 0.6819, 0.8895], ["Si", 0.6361, 0.8915, 0.7578], ["O", 0.8889, 0.4367, 0.1541]]}, "run_times": ["r²SCAN and HSE06 on the channel's crystal in our DFT code (8 atoms): 8 s on 16 vCPUs (Intel Xeon).", "melt, quench and vibrations of the glass with PET-MAD, 6 runs (114 atoms): 978 to 2,525 s each on 4 vCPUs (AMD EPYC, Intel Xeon).", "r²SCAN relaxation of the glass in our DFT code, 6 runs (114 atoms): 125 to 663 s each on 16 vCPUs (AMD EPYC, Intel Xeon).", "levels of the glass in our DFT code, once with HSE06 and twice with dielectric-dependent PBE0, 6 runs (114 atoms): 268 to 544 s each on 16 vCPUs (AMD EPYC, Intel Xeon).", "melt and quench of the insulator on the channel with PET-MAD, 10 runs (294 atoms): 718 to 2,287 s each on 16 vCPUs (AMD EPYC, Intel Xeon).", "r²SCAN relaxation of the stack in our DFT code, 10 runs (390 atoms): 190 to 456 s each on 16 vCPUs (AMD EPYC, Intel Xeon)."]}